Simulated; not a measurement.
{"title": "Selective deposition: binding and first reactions of Ru(PhEt)(Et-chd) [(1-ethyl-1,4-cyclohexadiene)(ethylbenzene)ruthenium] on amorphous Si₂N₂O with 1.7 NH₂, 3.4 OH and 3.4 NH per nm²", "notation": "A star marks what is bound to the surface. ·H marks a molecule or ligand that has taken up a hydrogen. PhEt is ethylbenzene and Et-chd is 1-ethyl-1,4-cyclohexadiene.", "series": [{"series": "Selective deposition: Ru(PhEt)(Et-chd) [(1-ethyl-1,4-cyclohexadiene)(ethylbenzene)ruthenium] on each surface", "what_changes": "the surface"}, {"series": "Selective deposition: each precursor on amorphous Si₂N₂O with 1.7 NH₂, 3.4 OH and 3.4 NH per nm²", "what_changes": "the precursor"}], "method": {"slab": "The slab was cut from a glass that learned NEP potentials quenched from the melt, and that r²SCAN+rVV10 relaxed to zero stress. Its lower part is held, and the cut bonds there are capped with H. The learned PET-MAD-S 1.6 annealed both the glass and the slab's top, and r²SCAN+rVV10 then chose among several forms. For this record DFT relaxed all but the 43 held atoms of the slab's 115 (Si₃₅N₃₈H₂₄O₁₈), in a periodic cell of 10.92 by 10.79 Å at 90° (1.18 nm²) that is 35 Å high.", "dft": "Plane-wave PAW DFT, with a cutoff of 540 eV (around which the plane waves fade out), the Γ point alone, Gaussian smearing of 0.01 eV and a dipole correction. Each gas is one molecule in a box, at the same cutoff. Structures were converged on r²SCAN+rVV10's own forces, to 0.03 eV/Å unless a doubt says otherwise, by our optimiser, in which a learned potential only chooses the next point. Each energy is then a single point with a search for lower electronic states, magnetic ones included. The values in HSE06-D3(BJ), optB88-vdW, rev-vdW-DF2 and ωB97M-V are such single points on r²SCAN+rVV10's structures, and not those methods' own minima or saddles. ωB97M-V was run only where r²SCAN+rVV10 gives the slab a gap of over 1.2 eV in all the states concerned.", "search_for_poses": "Poses of the whole molecule were proposed by the learned potential PET-MAD-S 1.6.0 and another learned potential, from 240 starts and by brief heating. DFT relaxed 7 of the lowest. The bound state is the lowest that stayed whole, of those and of the reactions' own starts, and a lower one may exist.", "search_for_reactions": "The sorts of reaction were chosen by rule, from the molecule's groups and the face's sites. Each was searched with the potential PET-MAD (PET-MAD-S 1.6, learned from r²SCAN without spin), with D3(BJ) added, from many docked starts at a few sites of each kind and from the lowest poses, by climbing from half-made bonds and by driving them. A second search with a learned potential proposed further paths. DFT followed the likeliest paths of the likeliest sorts, going by their tops and by how firmly their products are held. A product is its own path's, where one was joined, and a lower one may lie at another site. A saddle has a negative curvature in DFT, and was followed down on both sides. No barrier was searched for between the gas, the bound state and a path's own start. A lower path, or another reaction altogether, may exist.", "warnings": "The optimiser's points go through the program's interface for dynamics, which can warn of a trajectory's energy whenever the search jumps to an unrelated structure. A real change of electronic state at a given structure shows against its single point, and is then listed as a doubt.", "states": "All of these are r²SCAN+rVV10's, unless a key names another method. An atom's number is its place in the cell, and a bonded neighbour is any atom within about 1.3 times the sum of the covalent radii, which at a saddle can be a mere contact. Energies count from the surface before the step, with any arriving gas far away. An imaginary wavenumber is from DFT's curvature along a direction that the optimiser's model gave, so its size is a lower limit. A slab's gap and edges are those of the whole thin slab at its k-points, surface states and underside included, so they aren't the material's own. Where a molecule has no bound empty level, its LUMO is a state of its box. The dipole is the whole cell's, and is positive where its positive end is on top. Lists of vibrations hold the other atoms still, and so can give a smaller imaginary one. Positions are those of the molecule and the atoms that hold it, with the vacuum along +z."}, "known_errors": ["This method's transition states missed our check against measurements: r²SCAN+rVV10 put 18 of 19, mostly of small molecules on silicon and metals, lower against the gas than experiments do, and was off by 0.38 eV on average (76% of their mean size, or 3.7 decades in a rate at 250 °C), and rev-vdW-DF2 by 0.30 eV (59%). A second check judged r²SCAN+rVV10's mean errors by pass marks that we fixed beforehand. Its measurements are mostly of small molecules, and its desorptions mostly of weakly bound ones, near 200 K. The 55 free-energy barriers to desorption from metals were 22% off, mostly too high, which passes, but is no better than guessing one value for all (rev-vdW-DF2 was 30% off, mostly too low, and misses). Without Au and Ag r²SCAN+rVV10's error is 32%, which would miss. The 31 on bare oxides and graphite were 18% off, which passes (rev-vdW-DF2 was 29% off, and misses). The 20 prefactors of desorption were 1.5 decades off, mostly too high, which only just passes, but is no better than guessing one value for all. The 16 free-energy barriers to a first reaction on metals were 26% off, mostly too low, which misses (rev-vdW-DF2 was 26% off, mostly too low, and misses). The 14 free-energy barriers to a layer's decomposition on metals were 51% off, mostly too high, which misses, and is no better than guessing one value for all (rev-vdW-DF2 was 50% off, and misses). The worst was four times too high, in a perfect layer that left its fragments no free site, and 3 more layers gave no value. The 10 chances that a precursor reacts at a collision were 4.2 decades off, too high in 8, which misses, and is no better than guessing one value for all (rev-vdW-DF2 was 4.0 decades off, too high in 8, and misses). About half of those references are our estimates from the dose that saturates a face, whereas the calculation is for its best site. The 12 chances that H₂ or CH₄ reacts at a collision with a metal were 1.6 decades off, too high in 12, which passes (rev-vdW-DF2 was 1.0 decades off, too high in 10, and passes). The 43 full layers' densities were 27% off, which misses. On metals the outcome was right for 42 of 43 molecules that react on heating, and 18 of 27 that leave whole, which misses. Another 5 of its slowest cases hadn't ended. No rate was checked for a precursor of Mo, Ru or Hf, on a native oxide, or for any precursor on a layer.", "In r²SCAN+rVV10, 39 bound states moved by 0.02 eV on average (1% of the binding), and by 0.2 eV at most. The tops of 34 fastest reactions moved by 0.11 eV (11% of the barrier): four were lower by 0.1 to 0.5 eV, and three were higher, the worst by 0.8 and 1.2 eV. Once a slower reaction's top fell by 0.5 eV, which made it the fastest. Both searches share their potentials and their rules for sites, so they can miss the same path.", "Outside the rates, energies are electronic ones, extrapolated to no smearing, with no zero-point, thermal or entropy terms and no spin–orbit coupling. They hold for this slab and coverage, and the slab's size wasn't varied for this case.", "The face is one ideal slab, without steps, defects or impurities other than any that its description names, and it carries one such molecule in each cell.", "These are calculated steps on ideal slabs, and no forecast of whether or where a film grows, even where the methods agree. A rule that we built on such steps called 22 of 50 published cases of selective deposition rightly (44%), where always saying “no selectivity” gets 25.", "The Si₂N₂O slab isn't in its lowest form. The values here count from the slab as it was prepared, unless they say otherwise."], "doubts": ["This is one patch of 1.2 nm² of one glass, whose sites differ from each other and from other patches'. Its top has tetrahedra that share an edge, which may be unusually reactive.", "Some of these results are doubtful; see the notes after them."], "binding": {"value": {"quantity": "adsorption energy, which is negative where it binds. With its sign turned it's the barrier to desorption, if none lies in the way of adsorption", "eV": {"r²SCAN+rVV10": -0.98, "HSE06-D3(BJ)": -1.08, "optB88-vdW": -1.17, "rev-vdW-DF2": -0.84, "ωB97M-V": -1.12}, "agreement": "The slab's 5 methods with dispersion agree on the sign, and span 0.33 eV, or 34% of r²SCAN+rVV10's value."}, "relaxed_poses_above_the_lowest_in_r²SCAN+rVV10_eV": "0.00, 0.03, 0.03, 0.05, 0.13, 0.14, 0.52. These are the relaxations' own energies, before any search for a lower magnetic state.", "held_by": "no bond or hydrogen bond, going by distances", "shortest_distances_Å": {"its C to the face's H": 2.25}, "its_most_stretched_bond": "Ru–C, by 3%", "states": {"the surface alone": {"bonded_neighbours_Å": {"H100": "N83 1.01", "O104": "H105 0.96, Si75 1.64"}, "bader_charges_e": {"H100": 0.41, "O104": -1.45}, "gap_eV": {"r²SCAN+rVV10": 4.45, "HSE06-D3(BJ)": 5.21}, "band_edges_from_the_vacuum_eV": {"r²SCAN+rVV10": {"highest_filled": -5.58, "lowest_empty": -1.13}, "HSE06-D3(BJ)": {"highest_filled": -6.24, "lowest_empty": -1.03}}, "dipole_e_Å": -0.1}, "the free molecule": {"bonded_neighbours_Å": {"Ru116": "10 C at 2.15 to 2.27", "H130": "C120 1.08", "C140": "H151 1.08, C141 1.42, C139 1.51, Ru116 2.15"}, "bader_charges_e": {"Ru116": 0.64, "H130": 0.02, "C140": -0.12}, "homo_lumo_gap_eV": {"r²SCAN+rVV10": 3.07, "HSE06-D3(BJ)": 3.81}}, "the bound molecule": {"bonded_neighbours_Å": {"H100": "N83 1.02", "O104": "H105 0.96, Si75 1.64", "Ru116": "10 C at 2.15 to 2.27", "H130": "C120 1.08", "C140": "H151 1.08, C141 1.42, C139 1.52, Ru116 2.15"}, "bader_charges_e": {"H100": 0.43, "O104": -1.44, "Ru116": 0.64, "H130": 0.09, "C140": -0.16, "sum over the atoms from the gas": 0.01}, "gap_eV": {"r²SCAN+rVV10": 3.01, "HSE06-D3(BJ)": 3.71}, "dipole_e_Å": 0.05}}, "vibrations": {"method": "r²SCAN+rVV10, harmonic, with imaginary wavenumbers written as negative", "moving_atoms": "C16H22Ru", "zero_point_energy_less_the_reactants_eV": 0.03, "wavenumbers_per_cm": [3201, 3192, 3175, 3167, 3159, 3151, 3116, 3101, 3097, 3093, 3090, 3088, 3078, 3038, 3034, 3016, 3015, 3014, 2992, 2984, 2905, 2865, 1549, 1507, 1499, 1499, 1495, 1489, 1487, 1479, 1475, 1469, 1468, 1456, 1434, 1428, 1396, 1391, 1389, 1356, 1349, 1331, 1318, 1315, 1302, 1282, 1278, 1247, 1222, 1207, 1177, 1173, 1156, 1153, 1105, 1097, 1087, 1079, 1073, 1047, 1038, 1016, 1011, 1007, 981, 973, 966, 952, 947, 945, 917, 904, 896, 890, 873, 822, 806, 797, 794, 785, 760, 701, 648, 634, 616, 579, 546, 528, 477, 464, 441, 415, 410, 388, 377, 340, 323, 307, 292, 262, 250, 244, 234, 215, 176, 155, 115, 108, 90, 75, 61, 54, 43, 41, 33, 26, 22]}, "positions_Å": "Si75 6.45 8.10 14.68; N83 2.08 11.49 15.53; H100 2.31 10.83 16.27; O104 7.41 8.52 15.95; H105 7.44 9.46 16.13; Ru116 4.32 8.36 19.29; C117 8.14 9.30 19.31; C118 7.55 8.40 20.39; C119 6.32 7.64 19.98; C120 6.13 7.17 18.65; C121 4.98 6.44 18.29; C122 3.98 6.12 19.25; C123 4.20 6.52 20.59; C124 5.34 7.27 20.94; H125 8.52 8.73 18.46; H126 7.38 9.99 18.94; H127 8.97 9.89 19.71; H128 7.31 8.99 21.27; H129 8.32 7.68 20.71; H130 6.84 7.43 17.87; H131 4.85 6.13 17.26; H132 3.12 5.54 18.96; H133 3.45 6.30 21.34; H134 5.45 7.61 21.96; C135 3.78 11.83 22.20; C136 4.31 10.49 21.69; C137 3.87 10.23 20.27; C138 2.66 9.54 19.99; C139 2.02 9.78 18.64; C140 3.22 9.43 17.77; C141 4.44 10.11 18.05; C142 4.41 11.12 19.17; H143 4.11 12.02 23.23; H144 4.14 12.65 21.58; H145 2.69 11.84 22.18; H146 3.96 9.68 22.34; H147 5.41 10.49 21.74; H148 2.07 9.13 20.80; H149 1.62 10.79 18.49; H150 1.21 9.07 18.45; H151 3.10 8.92 16.82; H152 5.23 10.11 17.30; H153 5.42 11.45 19.44; H154 3.81 12.03 18.97"}, "reactions": [{"sort": "addition of the face's O–H to its Et-chd ligand and its Ru", "equation": "O–H* + Ru(PhEt)(Et-chd) → O–Ru(PhEt)(Et-chd·H)*", "reacting_bonds": {"where_the_path's_search_began": "at an OH bonded to one Si, with that group's own hydrogen", "bonds_to_form": ["H110–C138", "Ru116–O109"], "bonds_to_break": ["O109–H110"], "bonds_free_to_break_or_stay": ["Ru116–C138"]}, "outcome": "One saddle was found on the path.", "values": [{"quantity": "barrier, from the bound molecule to the highest saddle", "eV": {"r²SCAN+rVV10": 1.56, "HSE06-D3(BJ)": 1.75, "optB88-vdW": 1.53, "rev-vdW-DF2": 1.53, "ωB97M-V": 1.77}, "agreement": "The slab's 5 methods with dispersion span 0.24 eV, or 15% of r²SCAN+rVV10's value."}, {"quantity": "energy of the highest saddle, from the reactants apart", "eV": {"r²SCAN+rVV10": 0.58, "HSE06-D3(BJ)": 0.66, "optB88-vdW": 0.36, "rev-vdW-DF2": 0.7, "ωB97M-V": 0.65}, "agreement": "The slab's 5 methods with dispersion agree on the sign, and span 0.34 eV, or 59% of r²SCAN+rVV10's value."}, {"quantity": "reaction energy with all the products on the surface, from the reactants apart", "eV": {"r²SCAN+rVV10": -0.53, "HSE06-D3(BJ)": -0.38, "optB88-vdW": -0.68, "rev-vdW-DF2": -0.27, "ωB97M-V": -0.5}, "agreement": "The slab's 5 methods with dispersion agree on the sign, and span 0.41 eV, or 77% of r²SCAN+rVV10's value."}], "states": [{"state": "the path's start", "is": "a minimum", "energy_eV": -0.69, "lengths_Å": {"H110–C138": 2.59, "Ru116–O109": 3.44, "O109–H110": 0.97, "Ru116–C138": 2.17}, "bonded_neighbours_Å": {"O109": "H110 0.97, Si80 1.60", "H110": "O109 0.97", "Ru116": "10 C at 2.14 to 2.30", "C138": "H148 1.09, C137 1.42, C139 1.52, Ru116 2.17"}, "bader_charges_e": {"O109": -1.49, "H110": 0.62, "Ru116": 0.6, "C138": -0.13, "sum over the atoms from the gas": 0.06}, "gap_eV": {"r²SCAN+rVV10": 3.12, "HSE06-D3(BJ)": 3.8}, "dipole_e_Å": 0.23}, {"state": "the saddle", "is": "a saddle", "energy_eV": 0.58, "lengths_Å": {"H110–C138": 1.17, "Ru116–O109": 2.79, "O109–H110": 1.66, "Ru116–C138": 2.39}, "angles_deg": {"O109–H110–C138": 168, "Ru116–C138–H110": 62, "H110–O109–Ru116": 49, "C138–Ru116–O109": 65}, "imaginary_wavenumber_per_cm": 181, "bonded_neighbours_Å": {"O109": "Si80 1.56", "H110": "C138 1.17", "Ru116": "10 C at 2.11 to 2.42", "C138": "H148 1.10, H110 1.17, C137 1.50, C139 1.53, Ru116 2.39"}, "bader_charges_e": {"O109": -1.57, "H110": 0.18, "Ru116": 0.81, "C138": -0.12, "sum over the atoms from the gas": 0.64}, "gap_eV": {"r²SCAN+rVV10": 2.13, "HSE06-D3(BJ)": 3.22}, "dipole_e_Å": 0.92}, {"state": "the path's end", "is": "a minimum", "energy_eV": -0.53, "lengths_Å": {"H110–C138": 1.09, "Ru116–O109": 2.11, "O109–H110": 2.39, "Ru116–C138": 2.98}, "bonded_neighbours_Å": {"O109": "Si80 1.57, Ru116 2.11", "H110": "C138 1.09", "Ru116": "O109 2.11, 9 C at 2.16 to 2.33", "C138": "H110 1.09, H148 1.10, C137 1.52, C139 1.54"}, "bader_charges_e": {"O109": -1.51, "H110": 0.0, "Ru116": 0.94, "C138": 0.06, "sum over the atoms from the gas": 0.72}, "gap_eV": {"r²SCAN+rVV10": 2.94, "HSE06-D3(BJ)": 3.98}, "dipole_e_Å": 0.5}], "vibrations_at_its_top": {"method": "r²SCAN+rVV10, harmonic, with imaginary wavenumbers written as negative", "moving_atoms": "C16H23ORu", "zero_point_energy_less_the_reactants_eV": 0.01, "wavenumbers_per_cm": [3291, 3196, 3191, 3151, 3144, 3133, 3120, 3103, 3100, 3095, 3090, 3087, 3058, 3045, 3034, 3022, 3017, 3014, 2994, 2984, 2976, 2925, 2112, 1568, 1524, 1500, 1495, 1494, 1491, 1490, 1484, 1483, 1475, 1468, 1465, 1460, 1429, 1399, 1395, 1388, 1366, 1353, 1336, 1334, 1330, 1322, 1303, 1289, 1261, 1236, 1224, 1219, 1177, 1174, 1166, 1149, 1136, 1115, 1098, 1073, 1060, 1050, 1040, 1035, 1014, 1011, 1009, 987, 978, 974, 970, 964, 945, 941, 930, 913, 892, 888, 882, 808, 804, 792, 788, 760, 739, 686, 678, 629, 621, 565, 527, 511, 496, 450, 436, 407, 381, 362, 352, 307, 298, 293, 280, 266, 256, 233, 222, 217, 206, 195, 164, 128, 112, 98, 85, 70, 64, 55, 43, 26, 15, 14, -216]}, "positions_Å": {"the saddle": "Si80 11.17 0.94 15.30; O109 10.40 1.07 16.65; H110 10.60 2.06 17.97; Ru116 10.08 0.56 19.37; C117 7.36 -1.47 22.49; C118 8.31 -0.37 22.02; C119 8.67 -0.54 20.57; C120 9.77 -1.38 20.17; C121 9.98 -1.76 18.81; C122 9.24 -1.12 17.84; C123 8.23 -0.18 18.20; C124 7.88 0.02 19.54; H125 6.44 -1.45 21.91; H126 7.82 -2.45 22.36; H127 7.11 -1.35 23.54; H128 9.22 -0.38 22.62; H129 7.85 0.61 22.16; H130 10.40 -1.80 20.95; H131 10.76 -2.45 18.53; H132 9.43 -1.29 16.79; H133 7.71 0.33 17.40; H134 7.06 0.69 19.79; C135 9.00 4.83 20.36; C136 8.78 3.35 20.01; C137 10.07 2.56 20.03; C138 10.98 2.72 18.85; C139 12.40 2.20 19.13; C140 12.16 0.92 19.90; C141 11.37 1.02 21.06; C142 10.76 2.36 21.36; H143 8.06 5.38 20.33; H144 9.43 4.93 21.36; H145 9.69 5.30 19.65; H146 8.33 3.27 19.02; H147 8.07 2.91 20.72; H148 10.94 3.70 18.36; H149 13.01 2.92 19.69; H150 12.89 2.01 18.18; H151 12.80 0.07 19.75; H152 11.40 0.24 21.81; H153 10.02 2.28 22.16; H154 11.48 3.15 21.65", "the path's end": "Si80 11.22 0.96 15.34; O109 10.55 1.19 16.73; H110 11.22 3.33 17.58; Ru116 10.15 0.42 18.65; C117 7.49 -1.31 22.11; C118 8.45 -0.25 21.55; C119 8.72 -0.48 20.10; C120 9.71 -1.44 19.68; C121 9.82 -1.87 18.34; C122 9.09 -1.17 17.39; C123 8.13 -0.19 17.76; C124 7.90 0.11 19.10; H125 6.54 -1.29 21.57; H126 7.92 -2.31 21.99; H127 7.29 -1.14 23.16; H128 9.39 -0.27 22.12; H129 8.02 0.75 21.69; H130 10.34 -1.88 20.44; H131 10.54 -2.62 18.04; H132 9.25 -1.34 16.34; H133 7.59 0.32 16.97; H134 7.14 0.83 19.39; C135 9.25 4.72 19.80; C136 9.08 3.29 19.28; C137 10.35 2.46 19.35; C138 11.52 3.06 18.60; C139 12.68 2.05 18.57; C140 12.23 0.73 19.16; C141 11.45 0.75 20.34; C142 10.85 2.07 20.74; H143 8.30 5.26 19.81; H144 9.64 4.72 20.82; H145 9.95 5.30 19.18; H146 8.75 3.31 18.24; H147 8.29 2.80 19.86; H148 11.84 3.99 19.09; H149 13.53 2.42 19.16; H150 13.04 1.90 17.56; H151 12.85 -0.14 18.96; H152 11.50 -0.08 21.04; H153 10.02 1.92 21.44; H154 11.56 2.78 21.19"}}, {"sort": "addition of the face's O–H to its PhEt ligand and its Ru", "equation": "O–H* + Ru(PhEt)(Et-chd) → O–Ru(Et-chd)(PhEt·H)*", "outcome": "The path that DFT followed, whose products are given, has its saddle 0.26 eV higher in r²SCAN+rVV10. Another proposed top converged to a lower conformer of that saddle, at the same site or an equivalent one. It wasn't followed down, and is given as an approximate top. The product has a lower form, which a learned potential found and DFT relaxed, and the way to it wasn't calculated. The reaction energy is that form's.", "doubts": ["Some of these results are doubtful; see the notes after them."], "values": [{"quantity": "barrier, from the bound molecule to the approximate top", "eV": {"r²SCAN+rVV10": 1.52, "HSE06-D3(BJ)": 1.78, "optB88-vdW": 1.45, "rev-vdW-DF2": 1.51, "ωB97M-V": 1.97}, "agreement": "The slab's 5 methods with dispersion span 0.52 eV, or 34% of r²SCAN+rVV10's value."}, {"quantity": "energy of the approximate top, from the reactants apart", "eV": {"r²SCAN+rVV10": 0.53, "HSE06-D3(BJ)": 0.7, "optB88-vdW": 0.27, "rev-vdW-DF2": 0.67, "ωB97M-V": 0.84}, "agreement": "The slab's 5 methods with dispersion agree on the sign, and span 0.57 eV, or 108% of r²SCAN+rVV10's value."}, {"quantity": "reaction energy with all the products on the surface, from the reactants apart", "eV": {"r²SCAN+rVV10": 0.04, "HSE06-D3(BJ)": 0.12, "optB88-vdW": -0.16, "rev-vdW-DF2": 0.21, "ωB97M-V": -0.07}, "agreement": "The slab's 5 methods with dispersion disagree on the sign, and span 0.37 eV, about a value near zero."}], "states": [{"state": "the approximate top", "lengths_Å": {"H112–C120": 1.34, "Ru116–O111": 2.24, "O111–H112": 1.29, "Ru116–C120": 3.09}, "bonded_neighbours_Å": {"O111": "Si82 1.62, Ru116 2.24", "H112": "C120 1.34", "Ru116": "C123 2.08, C140 2.10, C141 2.11, C138 2.12, C137 2.14, C124 2.41, C122 2.44, O111 2.24", "C120": "H130 1.09, H112 1.34, C121 1.44, C119 1.46"}, "bader_charges_e": {"O111": -1.45, "H112": 0.4, "Ru116": 0.78, "C120": -0.16}, "gap_eV": {"r²SCAN+rVV10": 2.81, "HSE06-D3(BJ)": 3.71}, "dipole_e_Å": 0.26}, {"state": "the settled product", "bonded_neighbours_Å": {"O111": "Si82 1.58, Ru116 2.14", "H112": "C121 1.09", "Ru116": "O111 2.14, 9 C at 2.19 to 2.29", "C121": "H112 1.09, H131 1.11, C120 1.50, C122 1.50"}, "bader_charges_e": {"O111": -1.48, "H112": 0.04, "Ru116": 0.9, "C121": 0.1}, "gap_eV": {"r²SCAN+rVV10": 3.14, "HSE06-D3(BJ)": 4.22}, "dipole_e_Å": 0.79}], "notes_on_the_results": {"doubts": ["Its saddle is DFT's version of a proposed path's top, and wasn't joined to the reactants and the product, so a higher one may lie on the way.", "In the saddle the molecule comes within 2.5 Å of its periodic image, so the values are those of a crowded layer."]}}, {"sort": "addition of the face's N–H to its Et-chd ligand and its Ru", "equation": "N–H* + Ru(PhEt)(Et-chd) → N–Ru(PhEt)(Et-chd·H)*", "reacting_bonds": {"where_the_path's_search_began": "at an NH bonded to two Si, with that group's own hydrogen", "bonds_to_form": ["H99–C138", "Ru116–N85"], "bonds_to_break": ["N85–H99"], "bonds_free_to_break_or_stay": ["Ru116–C138"]}, "outcome": "One saddle was found on the path.", "values": [{"quantity": "barrier, from the bound molecule to the highest saddle", "eV": {"r²SCAN+rVV10": 1.78, "HSE06-D3(BJ)": 1.87, "optB88-vdW": 1.73, "rev-vdW-DF2": 1.77, "ωB97M-V": 1.84}, "agreement": "The slab's 5 methods with dispersion span 0.14 eV, or 8% of r²SCAN+rVV10's value."}, {"quantity": "energy of the highest saddle, from the reactants apart", "eV": {"r²SCAN+rVV10": 0.79, "HSE06-D3(BJ)": 0.79, "optB88-vdW": 0.56, "rev-vdW-DF2": 0.94, "ωB97M-V": 0.72}, "agreement": "The slab's 5 methods with dispersion agree on the sign, and span 0.38 eV, or 48% of r²SCAN+rVV10's value."}, {"quantity": "reaction energy with all the products on the surface, from the reactants apart", "eV": {"r²SCAN+rVV10": 0.26, "HSE06-D3(BJ)": 0.33, "optB88-vdW": 0.04, "rev-vdW-DF2": 0.44, "ωB97M-V": 0.14}, "agreement": "The slab's 5 methods with dispersion agree on the sign, and span 0.40 eV, or 154% of r²SCAN+rVV10's value."}], "states": [{"state": "the saddle", "is": "a saddle", "energy_eV": 0.79, "lengths_Å": {"H99–C138": 1.12, "Ru116–N85": 3.23, "N85–H99": 2.11, "Ru116–C138": 2.51}, "angles_deg": {"N85–H99–C138": 144, "Ru116–C138–H99": 68, "H99–N85–Ru116": 46, "C138–Ru116–N85": 64}, "imaginary_wavenumber_per_cm": 216, "bonded_neighbours_Å": {"N85": "Si82 1.65, Si73 1.66", "H99": "C138 1.12", "Ru116": "10 C at 2.11 to 2.51", "C138": "H148 1.10, H99 1.12, C137 1.51, C139 1.54, Ru116 2.51"}, "bader_charges_e": {"N85": -2.26, "H99": 0.07, "Ru116": 0.81, "C138": -0.06, "sum over the atoms from the gas": 0.73}, "gap_eV": {"r²SCAN+rVV10": 1.63, "HSE06-D3(BJ)": 2.62}, "dipole_e_Å": 1.02}, {"state": "the path's end", "is": "a minimum", "energy_eV": 0.26, "lengths_Å": {"H99–C138": 1.09, "Ru116–N85": 2.4, "N85–H99": 2.67, "Ru116–C138": 2.98}, "bonded_neighbours_Å": {"N85": "Si82 1.69, Si73 1.70, Ru116 2.40", "H99": "C138 1.09", "Ru116": "9 C at 2.17 to 2.32, N85 2.40", "C138": "H99 1.09, H148 1.10, C137 1.51, C139 1.54"}, "bader_charges_e": {"N85": -2.16, "H99": 0.01, "Ru116": 0.87, "C138": 0.05, "sum over the atoms from the gas": 0.65}, "gap_eV": {"r²SCAN+rVV10": 2.56, "HSE06-D3(BJ)": 3.7}, "dipole_e_Å": 0.6}]}, {"sort": "addition of the face's N–H to its PhEt ligand and its Ru", "equation": "N–H* + Ru(PhEt)(Et-chd) → N–Ru(Et-chd)(PhEt·H)*", "reacting_bonds": {"where_the_path's_search_began": "at an NH bonded to two Si, with that group's own hydrogen", "bonds_to_form": ["H99–C121", "Ru116–N85"], "bonds_to_break": ["N85–H99"], "bonds_free_to_break_or_stay": ["Ru116–C121"]}, "outcome": "Two saddles were found on the path. Another proposed path has a saddle 0.17 eV lower in r²SCAN+rVV10, but was passed over, as its product was poorer or its other stages higher or not found.", "doubts": ["Some of these results are doubtful; see the notes after them."], "values": [{"quantity": "barrier, from the bound molecule to the highest saddle", "eV": {"r²SCAN+rVV10": 2.05, "HSE06-D3(BJ)": 2.17, "optB88-vdW": 1.99, "rev-vdW-DF2": 2.04, "ωB97M-V": 2.46}, "agreement": "The slab's 5 methods with dispersion span 0.47 eV, or 23% of r²SCAN+rVV10's value."}, {"quantity": "energy of the highest saddle, from the reactants apart", "eV": {"r²SCAN+rVV10": 1.07, "HSE06-D3(BJ)": 1.09, "optB88-vdW": 0.81, "rev-vdW-DF2": 1.2, "ωB97M-V": 1.34}, "agreement": "The slab's 5 methods with dispersion agree on the sign, and span 0.53 eV, or 50% of r²SCAN+rVV10's value."}, {"quantity": "reaction energy with all the products on the surface, from the reactants apart", "eV": {"r²SCAN+rVV10": 0.26, "HSE06-D3(BJ)": 0.25, "optB88-vdW": 0.05, "rev-vdW-DF2": 0.47, "ωB97M-V": 0.37}, "agreement": "The slab's 5 methods with dispersion agree on the sign, and span 0.42 eV, or 162% of r²SCAN+rVV10's value."}], "notes": ["Where two minima follow each other on the path, the saddle between them wasn't located. They can differ in conformation or in bonding."], "states": [{"state": "saddle 2", "is": "a saddle", "energy_eV": 1.07, "lengths_Å": {"H99–C121": 1.58, "Ru116–N85": 2.36, "N85–H99": 1.43, "Ru116–C121": 2.28}, "angles_deg": {"N85–H99–C121": 166, "Ru116–C121–H99": 51, "H99–N85–Ru116": 48, "C121–Ru116–N85": 80}, "imaginary_wavenumber_per_cm": 1199, "bonded_neighbours_Å": {"N85": "Si82 1.68, Si73 1.70, Ru116 2.36", "H99": "Ru116 1.76", "Ru116": "H99 1.76, C140 2.12, C138 2.13, C141 2.13, C122 2.16, C137 2.16, C121 2.28, O102 2.35, N85 2.36", "C121": "H131 1.09, C120 1.45, C122 1.47, Ru116 2.28"}, "bader_charges_e": {"N85": -2.07, "H99": 0.22, "Ru116": 0.78, "C121": -0.14, "sum over the atoms from the gas": 0.27}, "gap_eV": {"r²SCAN+rVV10": 2.59, "HSE06-D3(BJ)": 3.43}, "dipole_e_Å": -0.19, "other_bonds_since_the_reactants": "O102–Ru116 formed, and Ru116–C119, Ru116–C120, Ru116–C123 and Ru116–C124 parted"}, {"state": "the path's end", "is": "a minimum", "energy_eV": 0.26, "lengths_Å": {"H99–C121": 1.19, "Ru116–N85": 2.23, "N85–H99": 2.46, "Ru116–C121": 2.37}, "bonded_neighbours_Å": {"N85": "Si82 1.67, Si73 1.68, Ru116 2.23", "H99": "C121 1.19, Ru116 1.80", "Ru116": "H99 1.80, C138 2.11, C140 2.13, C137 2.14, C141 2.15, C122 2.15, C121 2.37, N85 2.23, O102 2.27", "C121": "H131 1.09, H99 1.19, C120 1.48, C122 1.49, Ru116 2.37"}, "bader_charges_e": {"N85": -2.17, "H99": -0.04, "Ru116": 0.91, "C121": -0.01, "sum over the atoms from the gas": 0.64}, "gap_eV": {"r²SCAN+rVV10": 2.71, "HSE06-D3(BJ)": 3.6}, "dipole_e_Å": 0.1, "other_bonds_since_the_reactants": "H99–Ru116 and O102–Ru116 formed, and Ru116–C119, Ru116–C120, Ru116–C123 and Ru116–C124 parted"}], "notes_on_the_results": {"doubts": ["In saddle 2 the molecule comes within 2.4 Å of its periodic image, so the values are those of a crowded layer."]}}, {"sort": "loss of its Et-chd to the gas", "equation": "Ru(PhEt)(Et-chd) → Ru(PhEt)* + Et-chd", "outcome": "DFT joined no sound path from the reactants to the product. Nor did it find a saddle near the proposed top.", "doubts": ["Some of these results are doubtful; see the notes after them."], "values": [{"quantity": "barrier, from the bound molecule to the constrained top", "eV": {"r²SCAN+rVV10": 2.65, "HSE06-D3(BJ)": 2.52, "optB88-vdW": 2.51, "rev-vdW-DF2": 2.66}, "agreement": "The slab's 4 methods with dispersion span 0.15 eV, or 6% of r²SCAN+rVV10's value."}, {"quantity": "energy of the constrained top, from the reactants apart", "eV": {"r²SCAN+rVV10": 1.67, "HSE06-D3(BJ)": 1.44, "optB88-vdW": 1.34, "rev-vdW-DF2": 1.82}, "agreement": "The slab's 4 methods with dispersion agree on the sign, and span 0.48 eV, or 29% of r²SCAN+rVV10's value."}, {"quantity": "reaction energy with the by-product in the gas, from the reactants apart", "eV": {"r²SCAN+rVV10": 1.78, "HSE06-D3(BJ)": 1.57, "optB88-vdW": 1.56, "rev-vdW-DF2": 1.81}, "agreement": "The slab's 4 methods with dispersion agree on the sign, and span 0.25 eV, or 14% of r²SCAN+rVV10's value."}], "notes": ["HSE06-D3(BJ)'s values are less sure, since the program warned of the constrained top (dispersion reference change)."], "states": [{"state": "the constrained top", "lengths_Å": {"Ru116–N113": 2.16, "Ru116–C137": 5.32, "Ru116–C138": 4.7, "Ru116–C140": 2.84, "Ru116–C141": 3.76}, "bonded_neighbours_Å": {"N113": "H115 1.02, H114 1.02, Si84 1.76, Ru116 2.16", "Ru116": "C122 2.05, C121 2.07, C123 2.09, C120 2.18, N113 2.16", "C137": "C138 1.33, C142 1.50, C136 1.50", "C138": "H148 1.09, C137 1.33, C139 1.49", "C140": "H151 1.11, C141 1.33, C139 1.50", "C141": "H152 1.08, C140 1.33, C142 1.49"}, "bader_charges_e": {"N113": -1.49, "Ru116": 0.49, "C137": -0.03, "C138": -0.04, "C140": -0.09, "C141": -0.03}, "gap_eV": {"r²SCAN+rVV10": 1.87, "HSE06-D3(BJ)": 2.69}, "dipole_e_Å": -0.19}, {"state": "the surface after the step", "is": "a minimum", "lengths_Å": {"Ru116–N79": 2.21}, "bonded_neighbours_Å": {"N79": "H98 1.02, Si62 1.73, Si75 1.74, Ru116 2.21", "Ru116": "C120 2.15, C123 2.16, C124 2.17, C119 2.22, C121 2.26, C122 2.36, N79 2.21, N85 2.28"}, "bader_charges_e": {"N79": -1.97, "Ru116": 0.41}, "gap_eV": {"r²SCAN+rVV10": 1.16, "HSE06-D3(BJ)": 1.78}, "band_edges_from_the_vacuum_eV": {"r²SCAN+rVV10": {"highest_filled": -2.83, "lowest_empty": -1.67}, "HSE06-D3(BJ)": {"highest_filled": -3.29, "lowest_empty": -1.51}}, "dipole_e_Å": -0.46, "other_bonds_since_the_reactants": "N85–Ru116 formed"}], "notes_on_the_results": {"doubts": ["Its top is no saddle, but a structure on the way that stands in for one, so it's rough."]}}], "rates": {"about": "Rates are by transition-state theory, from each named method's energies on r²SCAN+rVV10's structures, with a value for each temperature. The spread is the range of the methods' logarithms. rev-vdW-DF2 and optB88-vdW are close kin, so their agreement shows little. Gases are ideal, with their translation, rigid rotation, symmetry number and spin. Calculated vibrations are r²SCAN+rVV10's harmonic ones, of the whole molecule and of the surface's light atoms that it engages. A small imaginary one counts as real, and any under 50 cm⁻¹ is raised to that. Estimated vibrations come from a rule of ours, which turns a gas's rigid motions into soft vibrations and is fitted to calculated ones, so their prefactors are only typical ones. On 919 calculated states, most of them outside that fit, it misses the free energy's thermal part by 12% on average (about 13-fold in a rate at 280 °C), and by far more with bulky ligands, so it's shifted to match a like calculated state where there is one. Every site is taken to cover 0.2 nm², to match the calculated one, to ignore its neighbours and to trap each molecule that strikes it while it's empty. Desorption follows from that by detailed balance. “At once” marks a constant over kT/h, about 10¹³ s⁻¹, where this theory fails and no spread is given. A reaction's rate is how fast an unreacted site is converted for good, if that were its only reaction. A product can fall back until its by-product leaves, or until a further step uses it up, which is assumed to take a second. Only the time that a site spends unreacted is counted, so a rate can exceed that step's. The rate includes the wait for a molecule, so it can't exceed the collisions, and methods that all reach that limit may still differ on the barrier. Tunnelling, other conformers and a weakly bound molecule's free gliding are left out, so the spread isn't the whole error. These are single steps on an ideal face, and not rates of growth.", "celsius": [150, 250, 350, 450], "gas_pressure_Pa": 10, "log10_collisions_with_a_site_per_second": [4.2, 4.1, 4.1, 4.0], "the_whole_molecule": {"vibrations": "calculated", "entropy_of_adsorption_J_per_mol_K_at_250_C_and_1_bar": -198, "desorption": {"log10_prefactor_per_second_at_250_C": 18.2, "arrhenius_activation_energy_eV_at_250_C": {"r²SCAN+rVV10": 0.87, "rev-vdW-DF2": 0.72, "optB88-vdW": 1.06, "HSE06-D3(BJ)": 0.97, "ωB97M-V": 1.01}, "log10_rate_constant_per_second": {"r²SCAN+rVV10": [7.9, 9.9, 11.2, 12.1], "rev-vdW-DF2": [9.6, 11.3, 12.4, 13.2], "optB88-vdW": [5.6, 8.1, 9.7, 10.8], "HSE06-D3(BJ)": [6.7, 8.9, 10.4, 11.4], "ωB97M-V": [6.2, 8.5, 10.1, 11.2], "spread": [4.0, 3.2, 2.7, 2.4]}}, "log10_share_of_sites_taken_if_it_did_not_react": {"r²SCAN+rVV10": [-3.7, -5.8, -7.1, -8.1], "rev-vdW-DF2": [-5.5, -7.2, -8.3, -9.1], "optB88-vdW": [-1.5, -3.9, -5.6, -6.8], "HSE06-D3(BJ)": [-2.5, -4.8, -6.3, -7.4], "ωB97M-V": [-2.1, -4.4, -6.0, -7.1], "spread": [4.0, 3.3, 2.7, 2.3]}}, "reactions": [{"equation": "O–H* + Ru(PhEt)(Et-chd) → O–Ru(PhEt)(Et-chd·H)*", "note": "By r²SCAN+rVV10 at 150 °C its product mostly falls back, so its rate rests on the assumed further step, and would be higher if that is quicker.", "vibrations": "calculated", "over_its_transition_state_from_the_bound_molecule": {"log10_prefactor_per_second_at_250_C": 12.1, "arrhenius_activation_energy_eV_at_250_C": {"r²SCAN+rVV10": 1.53, "rev-vdW-DF2": 1.5, "optB88-vdW": 1.5, "HSE06-D3(BJ)": 1.71, "ωB97M-V": 1.73}, "log10_rate_constant_per_second": {"r²SCAN+rVV10": [-6.1, -2.6, -0.2, 1.5], "rev-vdW-DF2": [-5.7, -2.3, 0.0, 1.7], "optB88-vdW": [-5.7, -2.3, 0.0, 1.7], "HSE06-D3(BJ)": [-8.3, -4.4, -1.7, 0.2], "ωB97M-V": [-8.5, -4.6, -1.9, 0.1], "spread": [2.8, 2.3, 1.9, 1.6]}}, "log10_reverse_rate_constant_per_second": {"r²SCAN+rVV10": [1.8, 4.1, 5.7, 6.9], "rev-vdW-DF2": [3.4, 5.5, 6.8, 7.9], "optB88-vdW": [2.6, 4.8, 6.3, 7.4], "HSE06-D3(BJ)": [2.5, 4.7, 6.2, 7.3], "ωB97M-V": [1.3, 3.7, 5.4, 6.6], "spread": [2.1, 1.8, 1.4, 1.3]}, "log10_rate_of_first_reaching_its_product_per_site_per_second": {"r²SCAN+rVV10": [-9.8, -8.4, -7.4, -6.6], "rev-vdW-DF2": [-11.2, -9.5, -8.3, -7.4], "optB88-vdW": [-7.2, -6.2, -5.6, -5.1], "HSE06-D3(BJ)": [-10.8, -9.2, -8.0, -7.2], "ωB97M-V": [-10.6, -9.0, -7.9, -7.1], "spread": [4.0, 3.3, 2.7, 2.3]}, "log10_rate_per_site_per_second_if_it_were_the_only_reaction": {"r²SCAN+rVV10": [-11.6, -12.5, -13.1, -13.5], "rev-vdW-DF2": [-14.6, -14.9, -15.1, -15.3], "optB88-vdW": [-9.8, -11.0, -11.9, -12.4], "HSE06-D3(BJ)": [-13.3, -13.9, -14.3, -14.5], "ωB97M-V": [-11.9, -12.7, -13.3, -13.7], "spread": [4.8, 3.9, 3.2, 2.9]}}, {"equation": "O–H* + Ru(PhEt)(Et-chd) → O–Ru(Et-chd)(PhEt·H)*", "note": "An approximate top stands in for its transition state, so its rate is rough. By r²SCAN+rVV10 at 150 °C its product mostly falls back, so its rate rests on the assumed further step, and would be higher if that is quicker.", "vibrations": "calculated and estimated", "over_its_transition_state_from_the_bound_molecule": {"log10_prefactor_per_second_at_250_C": 11.3, "log10_rate_constant_per_second": {"r²SCAN+rVV10": [-5.6, -2.4, -0.2, 1.4], "rev-vdW-DF2": [-5.5, -2.3, -0.1, 1.5], "optB88-vdW": [-4.8, -1.7, 0.4, 1.9], "HSE06-D3(BJ)": [-8.8, -5.0, -2.3, -0.5], "ωB97M-V": [-10.9, -6.7, -3.8, -1.7], "spread": [6.1, 5.0, 4.2, 3.6]}}, "log10_rate_per_site_per_second_if_it_were_the_only_reaction": {"r²SCAN+rVV10": [-18.3, -17.9, -17.6, -17.4], "rev-vdW-DF2": [-20.4, -19.6, -19.0, -18.6], "optB88-vdW": [-16.0, -16.0, -16.1, -16.1], "HSE06-D3(BJ)": [-19.3, -18.7, -18.3, -18.0], "ωB97M-V": [-17.0, -16.9, -16.8, -16.7], "spread": [4.4, 3.6, 2.9, 2.5]}}, {"equation": "N–H* + Ru(PhEt)(Et-chd) → N–Ru(PhEt)(Et-chd·H)*", "note": "By r²SCAN+rVV10 at 150 °C its product mostly falls back, so its rate rests on the assumed further step, and would be higher if that is quicker.", "vibrations": "calculated and estimated", "over_its_transition_state_from_the_bound_molecule": {"log10_prefactor_per_second_at_250_C": 12.1, "log10_rate_constant_per_second": {"r²SCAN+rVV10": [-8.6, -4.6, -2.0, 0.0], "rev-vdW-DF2": [-8.6, -4.6, -1.9, 0.0], "optB88-vdW": [-8.1, -4.2, -1.6, 0.3], "HSE06-D3(BJ)": [-9.8, -5.6, -2.7, -0.7], "ωB97M-V": [-9.4, -5.3, -2.5, -0.5], "spread": [1.7, 1.4, 1.1, 1.0]}}, "log10_rate_per_site_per_second_if_it_were_the_only_reaction": {"r²SCAN+rVV10": [-20.9, -20.0, -19.4, -19.0], "rev-vdW-DF2": [-23.2, -21.8, -20.9, -20.3], "optB88-vdW": [-18.3, -17.9, -17.6, -17.4], "HSE06-D3(BJ)": [-21.8, -20.7, -20.0, -19.5], "ωB97M-V": [-19.5, -18.9, -18.5, -18.1], "spread": [4.9, 3.9, 3.3, 2.9]}}, {"equation": "N–H* + Ru(PhEt)(Et-chd) → N–Ru(Et-chd)(PhEt·H)*", "note": "By r²SCAN+rVV10 at 150 °C its product mostly falls back, so its rate rests on the assumed further step, and would be higher if that is quicker.", "vibrations": "calculated and estimated", "over_its_transition_state_from_the_bound_molecule": {"log10_prefactor_per_second_at_250_C": 12.1, "log10_rate_constant_per_second": {"r²SCAN+rVV10": [-11.3, -6.8, -3.8, -1.6], "rev-vdW-DF2": [-11.1, -6.7, -3.7, -1.5], "optB88-vdW": [-10.5, -6.2, -3.2, -1.1], "HSE06-D3(BJ)": [-12.7, -8.0, -4.7, -2.4], "ωB97M-V": [-16.1, -10.7, -7.0, -4.4], "spread": [5.6, 4.5, 3.8, 3.3]}}, "log10_rate_per_site_per_second_if_it_were_the_only_reaction": {"r²SCAN+rVV10": [-21.0, -20.1, -19.5, -19.0], "rev-vdW-DF2": [-23.5, -22.1, -21.2, -20.5], "optB88-vdW": [-18.5, -18.0, -17.7, -17.5], "HSE06-D3(BJ)": [-20.9, -20.0, -19.4, -18.9], "ωB97M-V": [-22.3, -21.1, -20.4, -19.8], "spread": [5.0, 4.1, 3.5, 3.0]}}, {"equation": "Ru(PhEt)(Et-chd) → Ru(PhEt)* + Et-chd", "note": "A constrained structure stands in for its transition state, so its rate is rough.", "vibrations": "calculated and estimated", "over_its_transition_state_from_the_bound_molecule": {"log10_prefactor_per_second_at_250_C": 12.1, "log10_rate_constant_per_second": {"r²SCAN+rVV10": [-19.0, -13.1, -9.0, -6.1], "rev-vdW-DF2": [-19.2, -13.2, -9.1, -6.2], "optB88-vdW": [-17.4, -11.7, -7.9, -5.1], "HSE06-D3(BJ)": [-17.5, -11.8, -8.0, -5.2], "spread": [1.8, 1.5, 1.2, 1.1]}}, "log10_rate_per_site_per_second_if_it_were_the_only_reaction": {"r²SCAN+rVV10": [-22.8, -18.8, -16.2, -14.2], "rev-vdW-DF2": [-24.6, -20.3, -17.4, -15.3], "optB88-vdW": [-18.9, -15.7, -13.5, -11.9], "HSE06-D3(BJ)": [-20.1, -16.6, -14.3, -12.6], "spread": [5.7, 4.6, 3.9, 3.4]}}]}, "notes_on_the_results": {"doubts": ["D3's coefficients for Ru switch near these structures, by a step of about 0.13 eV for each such atom, so HSE06-D3(BJ)'s values are less sure."]}, "run_times": ["placing of the adsorbate's starts, by geometry alone: 7 s on 4 vCPUs (AMD EPYC).", "relaxations with a learned potential, and not DFT, 2 runs (154 atoms): 2 to 53 s each on one shared H100.", "anneals by molecular dynamics, and relaxations with a learned potential, and not DFT, 6 runs (134 to 154 atoms): 15 to 68 s each on one shared H100.", "search for poses with the learned potential PET-MAD-S 1.6.0 and D3 (154 atoms): 3,564 s on 16 vCPUs (AMD EPYC).", "r²SCAN+rVV10 relaxation, with the learned potential PET-MAD choosing the steps, 18 runs (115 to 154 atoms): 37 to 334 s each on 16 vCPUs (AMD EPYC, Intel Xeon).", "r²SCAN+rVV10 single point, with a search for lower electronic states, 29 runs (115 to 154 atoms): 51 to 809 s each on 16 vCPUs (AMD EPYC, Intel Xeon).", "r²SCAN+rVV10 relaxation of a molecule in the DFT code, with the learned potential PET-MAD choosing the steps (39 atoms): 83 s on 16 vCPUs (AMD EPYC).", "r²SCAN+rVV10 single point of a molecule in the DFT code, with a search for lower electronic states (39 atoms): 59 s on 16 vCPUs (AMD EPYC).", "search for the step's paths with the learned potential PET-MAD and D3(BJ), 5 runs (154 atoms): 5,746 to 11,092 s each on 16 vCPUs (AMD EPYC, Intel Xeon).", "first guesses at the step's saddles with the learned potential PET-MAD and D3(BJ), 5 runs (154 atoms): 591 to 1,361 s each on 16 vCPUs (AMD EPYC, Intel Xeon).", "searches for saddles and their ends with a learned potential, and not DFT, 15 runs (154 atoms): 25 to 689 s each on one shared H100.", "turning groups about their bonds, with no energies, 5 runs: 3 to 4 s each on 4 vCPUs (AMD EPYC).", "checks of the proposed structures with the learned potential PET-MAD and D3(BJ), 5 runs (154 atoms): 391 to 3,507 s each on 8 vCPUs (AMD EPYC).", "r²SCAN+rVV10 search for saddles and their ends in the DFT code, with the learned potential PET-MAD choosing the steps, 5 runs (154 atoms): 1,825 to 17,749 s each on 32 vCPUs (AMD EPYC, Intel Xeon).", "rev-vdW-DF2 single point of a molecule in the DFT code, with a search for lower electronic states (39 atoms): 35 s on 16 vCPUs (AMD EPYC).", "optB88-vdW single point of a molecule in the DFT code, with a search for lower electronic states (39 atoms): 29 s on 16 vCPUs (AMD EPYC).", "HSE06-D3(BJ) single point of a molecule in the DFT code, with a search for lower electronic states (39 atoms): 11 s on one H200.", "ωB97M-V single point of a molecule in the DFT code, with a search for lower electronic states (39 atoms): 32 s on one H100.", "rev-vdW-DF2 single point, with a search for lower electronic states, 6 runs (115 to 154 atoms): 45 to 200 s each on 16 vCPUs (AMD EPYC, Intel Xeon).", "optB88-vdW single point, with a search for lower electronic states, 6 runs (115 to 154 atoms): 47 to 121 s each on 16 vCPUs (AMD EPYC, Intel Xeon).", "HSE06-D3(BJ) single point, with a search for lower electronic states, 6 runs (115 to 154 atoms): 145 to 949 s each on 16 vCPUs (AMD EPYC, Intel Xeon).", "ωB97M-V single point, with a search for lower electronic states, 4 runs (115 to 154 atoms): 693 to 4,575 s each on 16 vCPUs (Intel Xeon).", "rev-vdW-DF2 single points on 3 structures in the DFT code, with a search for lower electronic states, 3 runs (154 atoms): 131 to 205 s each on 16 vCPUs (AMD EPYC, Intel Xeon).", "optB88-vdW single points on 3 structures in the DFT code, with a search for lower electronic states, 3 runs (154 atoms): 141 to 373 s each on 16 vCPUs (AMD EPYC, Intel Xeon).", "HSE06-D3(BJ) single points on 3 structures in the DFT code, with a search for lower electronic states, 3 runs (154 atoms): 507 to 2,125 s each on 16 vCPUs (AMD EPYC, Intel Xeon).", "ωB97M-V single points on 3 structures in the DFT code, with a search for lower electronic states, 2 runs (154 atoms): 3,100 to 6,115 s each on 16 vCPUs (AMD EPYC, Intel Xeon).", "a run of the DFT code that needed more memory, 2 runs (154 atoms): 638 to 1,639 s each on 16 vCPUs (AMD EPYC, Intel Xeon).", "ωB97M-V single points on 3 structures in the DFT code, with a search for lower electronic states (154 atoms): 4,536 s on 32 vCPUs (Intel Xeon).", "search for the lowest product with the learned potential PET-MAD and D3(BJ) (154 atoms): 745 s on 16 vCPUs (Intel Xeon).", "r²SCAN+rVV10 relaxation of a molecule in the DFT code, with the learned potential PET-MAD choosing the steps (20 atoms): 86 s on 8 vCPUs (Intel Xeon).", "r²SCAN+rVV10 single point of a molecule in the DFT code, with a search for lower electronic states (20 atoms): 76 s on 8 vCPUs (AMD EPYC).", "r²SCAN+rVV10 search near a path's top in the DFT code, with the learned potential PET-MAD choosing the steps (154 atoms): 1,041 s on 16 vCPUs (Intel Xeon).", "rev-vdW-DF2 single point of a molecule in the DFT code, with a search for lower electronic states (20 atoms): 24 s on 8 vCPUs (AMD EPYC).", "optB88-vdW single point of a molecule in the DFT code, with a search for lower electronic states (20 atoms): 27 s on 8 vCPUs (AMD EPYC).", "HSE06-D3(BJ) single point of a molecule in the DFT code, with a search for lower electronic states (20 atoms): 60 s on 16 vCPUs (Intel Xeon).", "r²SCAN+rVV10 search for saddles and their ends in the DFT code, with the learned potential PET-MAD choosing the steps (154 atoms): 5,052 s on 16 vCPUs (Intel Xeon).", "rev-vdW-DF2 single points on 4 structures in the DFT code, with a search for lower electronic states (154 atoms): 257 s on 16 vCPUs (AMD EPYC).", "optB88-vdW single points on 4 structures in the DFT code, with a search for lower electronic states (154 atoms): 708 s on 16 vCPUs (Intel Xeon).", "HSE06-D3(BJ) single points on 4 structures in the DFT code, with a search for lower electronic states (154 atoms): 2,614 s on 16 vCPUs (Intel Xeon).", "ωB97M-V single points on 4 structures in the DFT code, with a search for lower electronic states (154 atoms): 13,465 s on 16 vCPUs (Intel Xeon).", "r²SCAN+rVV10 force constants by finite differences in the DFT code, 15 runs (39 to 154 atoms): 227 to 2,872 s each on 16 vCPUs (AMD EPYC, Intel Xeon).", "ωB97M-V single point, with a search for lower electronic states (154 atoms): 972 s on 32 vCPUs (Intel Xeon)."]}